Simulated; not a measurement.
{"property": "core-level binding energies and their shifts (XPS)", "surface": "bare Ir(111)", "species": "SiCl2 (silicon dichloride), adsorbed whole. Its Si is bonded to 3 Ir of the surface; 1 of its Cl is bonded to 1 Ir of the surface.", "structure_from": "r²SCAN+rVV10 in our DFT code relaxed it, after a search with a learned potential. It's the lowest structure found in which the adsorbate stays whole, but the search also met a lower product of a reaction. In that functional it lies at -3.99 eV from the clean slab and the free adsorbate.", "series": ["Core levels after adsorption of SiCl2 on the close-packed faces of bare metals, changing the metal"], "slab": "The slab was cut from the bulk crystal, with 4 atomic layers. The lowest 2 are held at the bulk's places. Here its cell has 64 Ir, Si and 2 Cl in all, on 1.02 nm², which makes 0.98 of the added species per nm².", "definition": "A binding energy is the energy that takes one electron out of that atom's core shell, with the other electrons relaxed and the nuclei held, as in the main line of an X-ray photoelectron spectrum (XPS). It counts from the Fermi level. For a shift from a gas, the clean face's work function is added. A shift is this line less the other, so that a positive one is a higher binding energy. Its initial-state part is the change in the depth of the shell's Kohn–Sham level without a hole, and its final-state part is the rest, which is negative where the hole is better screened. Satellites, multiplets and vibrations are left out.", "method": "Plane-wave PAW DFT in VASP 6.6.1, in r²SCAN, RPBE and PBEsol, all on that one structure, with a cutoff of 450 eV, real-space projectors, Gaussian smearing of 0.15 eV, a shifted 3×3 mesh, and the Coulomb kernel cut off across the vacuum. The PAW files are Ir, Si_GW and Cl_GW. Each energy is the difference of two self-consistent total energies, with and without the hole (ΔSCF). The hole is spherical and has no spin, and the rest of the core is frozen. The runs have no spin. The electron goes to the Fermi level. Our own classical correction, for a charge and its mirror image with the calculated dipole, takes out the repulsion of the hole's periodic images. Charges are Bader's, from critic2, and count the hole's own. They're only a rough guide to a shift, since a hole makes its atom's basin swell, and the border between two atoms of one element moves easily. So a species' gain of Bader electrons overstates what the hole draws from the slab, most of all where its atom is bonded to the surface. A bond here is a distance within about 0.4 Å of the sum of two covalent radii.", "scale": "The calculation gives only differences, so each functional is made to match one measured line of each element, which no shift depends on: Si 2p3/2 at 107.1 eV in SiH4 gas (our estimate from the 107.3 eV that Ozaki et al., 2016 give for Si 2p, which we take for the doublet's centre); Cl 2p3/2 at 207.39 eV in HCl gas (as given by Beach, 1985); Ir 4f7/2 at 60.8 eV from the Fermi level in iridium (as given by the X-Ray Data Booklet).", "known_errors": "Our lab check was on faces of metals, clean and with atoms or small molecules. r²SCAN missed 19 measured shifts of the substrate's own top atoms by 0.07 eV on average, or 20% of their mean size (RPBE by 0.06 eV and PBEsol by 0.06 eV), and by 0.1 at most, and had the right sign in 15 of the 15 of 0.2 eV or more. It missed 34 binding energies by 0.20 eV on average, or 0.05% (RPBE by 0.26 eV and PBEsol by 0.27 eV), and by 0.7 at most. In a change of those from one species or surface to another it missed by 0.29 eV, or 23% of the changes' mean size. That met our own marks. It had no case like this one, with such a species on this sort of substrate, so these values' errors may be larger. On the molecules by which we chose the PAW files, r²SCAN's shifts differed on average from those of all-electron PySCF, whose whole core relaxes, by 0.18 eV for Si (7%; 6 molecules; 0.11 eV in the final-state part alone) and 0.09 eV for Cl (3%; 7 molecules; 0.03 eV in the final-state part alone). No all-electron calculation has tested the frozen core of Ir. In tests on Al, Cu or Ru, a line moved by 0.02 eV on average and 0.07 at most with the holes twice as far apart, at the same coverage (6 holes, in PBEsol); by 0.01 eV on average and 0.02 at most with a finer k-mesh (6 holes, in PBEsol); by 0.04 eV on average and 0.14 at most with a cutoff of 600 eV and exact projectors (6 holes, in r²SCAN). At the top of a tall species the holes' distance moved one by 0.11 eV. No thicker slab of a metal was tested. No shift of a surface species from a free molecule was checked against measurements, and such a one also has the error of the face's vacuum level. The lines are for this coverage, and include the field of the species in the other cells. In three PBEsol tests outside metals, a quarter of the coverage moved a line by 0.14 to 0.37 eV, or 14 to 27% of the species' change to the vacuum level. A line also depends on its structure: bonds 0.02 Å shorter moved one molecule's Hf 4f by 0.22 eV.", "substrate": {"about": "Its own lines are of a hole in a supercell of 64 atoms of the bulk crystal, at the slab's calculated lattice. The scales' crystals have lattices of their own, so even a pure metal's line can differ a little from the one that sets its scale.", "binding_energy_eV": {"Ir 4f7/2": {"r²SCAN": 60.81, "RPBE": 60.81, "PBEsol": 60.81}}, "clean_face's_work_function_eV": {"r²SCAN": 5.56, "RPBE": 5.35, "PBEsol": 5.64}, "work_function_with_the_species_in_r²SCAN_eV": 5.45}, "lines": [{"line": "Si 2p3/2", "atom": "Si1", "which_is": "Si in SiCl2, bonded to 2 Cl, and to 3 Ir of the surface", "atoms_like_it_with_itself": 1, "bond_lengths_ang": {"Cl": [2.04, 2.16], "surface Ir": [2.3, 2.3, 2.89]}, "height_over_the_clean_face's_outermost_heavy_atom_ang": 1.9, "binding_energy_eV": {"r²SCAN": 100.45, "RPBE": 100.44, "PBEsol": 100.5}, "shifts": [{"from": "free SiCl2's Si bonded to 2 Cl", "eV": {"r²SCAN": -3.21, "RPBE": -3.28, "PBEsol": -3.08}, "initial-state_part_in_r²SCAN_eV": 0.38, "final-state_part_in_r²SCAN_eV": -3.59}], "in_r²SCAN": {"bader_charge_without_and_with_the_hole_e": [2.16, 1.02], "species'_gain_of_bader_electrons_with_the_hole": 1.72, "correction_for_the_hole's_images_already_included_eV": 0.0}}, {"line": "Cl 2p3/2", "atom": "Cl2", "which_is": "Cl in SiCl2, bonded to Si, and to Ir of the surface", "atoms_like_it_with_itself": 1, "bond_lengths_ang": {"Si": [2.16], "surface Ir": [2.55]}, "height_over_the_clean_face's_outermost_heavy_atom_ang": 2.6, "binding_energy_eV": {"r²SCAN": 198.76, "RPBE": 198.79, "PBEsol": 198.79}, "shifts": [{"from": "free SiCl2's Cl bonded to Si", "eV": {"r²SCAN": -1.82, "RPBE": -1.92, "PBEsol": -1.72}, "initial-state_part_in_r²SCAN_eV": 1.06, "final-state_part_in_r²SCAN_eV": -2.88}], "in_r²SCAN": {"bader_charge_without_and_with_the_hole_e": [-0.63, -0.07], "species'_gain_of_bader_electrons_with_the_hole": 0.73, "correction_for_the_hole's_images_already_included_eV": -0.02}}, {"line": "Cl 2p3/2", "atom": "Cl3", "which_is": "Cl in SiCl2, bonded to Si", "atoms_like_it_with_itself": 1, "bond_lengths_ang": {"Si": [2.04]}, "height_over_the_clean_face's_outermost_heavy_atom_ang": 3.6, "binding_energy_eV": {"r²SCAN": 198.88, "RPBE": 198.91, "PBEsol": 198.87}, "shifts": [{"from": "free SiCl2's Cl bonded to Si", "eV": {"r²SCAN": -1.69, "RPBE": -1.8, "PBEsol": -1.63}, "initial-state_part_in_r²SCAN_eV": 0.44, "final-state_part_in_r²SCAN_eV": -2.13}], "in_r²SCAN": {"bader_charge_without_and_with_the_hole_e": [-0.73, -0.05], "species'_gain_of_bader_electrons_with_the_hole": 0.82, "correction_for_the_hole's_images_already_included_eV": -0.09}}, {"line": "Ir 4f7/2", "atom": "Ir4", "which_is": "surface Ir bonded to 9 Ir, and to Cl and Si of the species", "atoms_like_it_with_itself": 1, "bond_lengths_ang": {"Ir": "2.69 to 2.81", "species Cl": [2.55], "species Si": [2.89]}, "height_over_the_clean_face's_outermost_heavy_atom_ang": 0.1, "binding_energy_eV": {"r²SCAN": 60.51, "RPBE": 60.51, "PBEsol": 60.52}, "shifts": [{"from": "the substrate's own line", "eV": {"r²SCAN": -0.3, "RPBE": -0.3, "PBEsol": -0.29}, "initial-state_part_in_r²SCAN_eV": -0.3, "final-state_part_in_r²SCAN_eV": 0.0}], "in_r²SCAN": {"bader_charge_without_and_with_the_hole_e": [0.04, -0.11], "correction_for_the_hole's_images_already_included_eV": 0.0}}, {"line": "Ir 4f7/2", "atom": "Ir5", "which_is": "surface Ir bonded to 9 Ir, and to Si of the species", "atoms_like_it_with_itself": 2, "bond_lengths_ang": {"Ir": "2.65 to 2.84", "species Si": [2.3]}, "height_over_the_clean_face's_outermost_heavy_atom_ang": 0.1, "binding_energy_eV": {"r²SCAN": 60.44, "RPBE": 60.44, "PBEsol": 60.43}, "shifts": [{"from": "the substrate's own line", "eV": {"r²SCAN": -0.37, "RPBE": -0.37, "PBEsol": -0.38}, "initial-state_part_in_r²SCAN_eV": -0.51, "final-state_part_in_r²SCAN_eV": 0.14}], "in_r²SCAN": {"bader_charge_without_and_with_the_hole_e": [-0.51, -0.62], "correction_for_the_hole's_images_already_included_eV": 0.0}}], "agreement_of_the_functionals": {"shifts_whose_sign_they_agree_on": 5, "shifts_whose_sign_they_disagree_on": 0, "their_mean_span": "0.12 eV, or 8% of the shifts' mean size"}, "clean_face's_top_atoms'_binding_energies_in_r²SCAN_eV": ["Ir bonded to 9 Ir, 0.0 Å deep: 60.34", "Ir bonded to 12 Ir, 2.2 Å deep: 60.96"], "structure": {"about": "In Å, with z along the outward normal. The atoms with lines are numbered, and the rest of the species and the slab's nearest atoms follow.", "cell_ang": [[10.844, 0.0, 0.0], [-5.422, 9.391, 0.0], [0.0, 0.0, 21.0]], "atoms": ["Si1 0.00 0.00 0.00", "Cl2 1.77 -1.02 0.73", "Cl3 -0.95 0.56 1.72", "Ir4 1.95 -1.12 -1.82", "Ir5 -0.86 -1.14 -1.81", "Ir 0.56 1.31 -1.81", "Ir -2.16 -3.45 -1.89", "Ir -3.53 -1.11 -1.89", "Ir 3.27 -3.46 -1.89", "Ir 4.64 -1.10 -1.89", "Ir 1.90 -2.65 -4.04", "Ir 3.25 -0.32 -4.04", "Ir -0.80 -2.66 -4.07", "Ir 0.54 -3.47 -1.90", "Ir -2.15 -0.32 -4.06", "Ir 0.55 -0.32 -4.03", "Ir 3.28 1.27 -1.90", "Ir -2.19 1.26 -1.88"]}, "run_times": ["the ground state of a slab in VASP, in PBEsol and then RPBE and then r²SCAN (67 atoms): 1,214 s on 16 vCPUs (AMD EPYC).", "a core hole of a slab in VASP, in PBEsol and then RPBE and then r²SCAN, 5 runs (67 atoms): 1,710 to 3,092 s each on 16 vCPUs (AMD EPYC, Intel Xeon)."]}